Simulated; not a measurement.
{"series": "H2* + Cl* → HCl* + H* on IrSi(011)", "what_changes": "the layer that covers the face", "about": "These values are gathered from the members' own records, and the series may have further members that aren't given here. A pair of members is compared in the methods that have both. The methods disagree on it if two put it in opposite orders, each by more than any stated margin, and it's otherwise too close to tell if one is within that margin. Signs are counted likewise. A percentage is null where the mean size is within the margin. Agreement between methods doesn't show that they're right.", "quantities": [{"quantity": "the top above the reactants, in eV", "methods_and_checks": ["Plane-wave PAW DFT. rev-vdW-DF2 made the structures and vibrations, from starts that learned potentials proposed, and r²SCAN+rVV10, optB88-vdW and RPBE are single points on those structures. optB88-vdW is close kin to rev-vdW-DF2, so their agreement shows little. RPBE has no dispersion, so it binds large fragments too weakly, to the slab and to each other. A star marks what is adsorbed. Energies are electronic, with no zero-point energy unless they say so. PET-MAD ran with D3 dispersion. A covered cell keeps its whole layer, and no barrier to getting through that is counted. Against 15 barriers of small molecules on Ru, Rh, Ir and NiAl, derived from measurements (three are those of functionals that match molecular beams, one of them RPBE), the mean absolute error was 0.41 eV (46% of the mean size) in rev-vdW-DF2, 0.50 (55%) in r²SCAN+rVV10, 0.35 (39%) in optB88-vdW and 0.16 (18%) in RPBE. On average rev-vdW-DF2 put the 7 from the gas 0.56 eV (77%) too low, the 5 splittings on the surface 0.29 eV (31%) too low and the 3 recombinations 0.28 eV (22%) too high. In rev-vdW-DF2, 29 differences between them of over 0.2 eV (0.87 on average) were 58% off, and 86% had the right sign. So rev-vdW-DF2 missed our pass mark (0.2 eV and 25%, with differences under 50% off and 85% right in sign). RPBE met it. Trends between faces are barely tested. No measured case had a halogen, a precursor or a large ligand, or was on Mo or a silicide. That check is of clean faces. Among spectators only two values were checked, water's binding among O on Ru and CO's barrier to burning among O on Rh (with 0.44 of a layer, against the measured 0.5), and the mean absolute error was 0.18 eV (20% of the mean size) in rev-vdW-DF2, 0.33 (37%) in r²SCAN+rVV10, 0.18 (21%) in optB88-vdW and 0.27 (30%) in RPBE. These are too few for a pass."], "members": [{"member": "none", "rev-vdW-DF2": 0.94, "r²SCAN+rVV10": 0.92, "optB88-vdW": 1.02, "RPBE": 1.05}, {"member": "Cl*, 14 in the cell, or 8.9 a nm²", "rev-vdW-DF2": 0.73, "r²SCAN+rVV10": 0.66, "optB88-vdW": 0.83, "RPBE": 0.75}], "agreement": {"margin": 0.05, "all methods but RPBE": {"on_each_member's_sign": {"agree": 2, "disagree": 0}, "on_each_pair's_order": {"agree": 1, "disagree": 0}}, "all methods": {"on_each_member's_sign": {"agree": 2, "disagree": 0}, "on_each_pair's_order": {"agree": 1, "disagree": 0}}, "r²SCAN+rVV10 against rev-vdW-DF2": {"on_each_member's_sign": {"agree": 2, "disagree": 0}, "on_each_pair's_order": {"agree": 1, "disagree": 0}, "mean_difference": -0.045, "mean_absolute_difference_as_percent_of_the_mean_size": 5.4, "mean_absolute_difference_in_changes_between_members_as_percent_of_their_mean_size": 23.8}, "optB88-vdW against rev-vdW-DF2": {"on_each_member's_sign": {"agree": 2, "disagree": 0}, "on_each_pair's_order": {"agree": 1, "disagree": 0}, "mean_difference": 0.09, "mean_absolute_difference_as_percent_of_the_mean_size": 10.8, "mean_absolute_difference_in_changes_between_members_as_percent_of_their_mean_size": 9.5}, "RPBE against rev-vdW-DF2": {"on_each_member's_sign": {"agree": 2, "disagree": 0}, "on_each_pair's_order": {"agree": 1, "disagree": 0}, "mean_difference": 0.065, "mean_absolute_difference_as_percent_of_the_mean_size": 7.8, "mean_absolute_difference_in_changes_between_members_as_percent_of_their_mean_size": 42.9}}}]}